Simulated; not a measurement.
{"formula": "CaZnGa", "space_group": "P-6m2", "property": "relaxed structure and formation energy", "method": {"name": "r²SCAN", "program": "dft", "known_error": "On alloys and other crystals with few anions or none in our tests, it missed measured formation enthalpies by 0.05 eV per atom and volumes by 1.5% on average. Its competing phases and elements may have used any of our builds. Put on one zero, their energies agreed within 0.13 meV per atom in nine of ten, but about one magnetic run in fifty ended in another state."}, "notes": ["A learned potential took the relaxation's first steps, and DFT finished it. No distortion of lower symmetry was looked for, except any that an order of spins or orbitals brings, so the crystal may be unstable against one.", "The hull is built from a list of measured and predicted phases of these elements, in the same method. Most of those were relaxed by a learned potential and then loosely by DFT, which in a few left the potential's cell as it was.", "The states at the Fermi level are averaged over about 0.1 eV.", "The formation energy is relative to fcc Ca, hcp Zn and α-Ga."], "values": {"formation_energy_eV_per_atom": -0.467, "energy_above_hull_meV_per_atom": 23, "cohesive_energy_eV_per_atom": 2.6, "band_gap_eV": 0.0, "states_at_fermi_level_per_eV_per_atom": 0.38, "unenhanced_sommerfeld_coefficient_mJ_per_K2_per_mol_of_atoms": 0.88, "density_g_per_cm3": 4.59, "volume_Å3_per_atom": 21.14, "magnetic_order": "none", "dimensions_of_bonding": 3, "is_polar": false, "nearest_neighbours_Å": {"Zn–Ga": 2.57, "Ca–Zn": 3.17}, "neighbours": {"Ca": "6 Zn at 3.17 Å, 6 Ga at 3.17 Å and 2 Ca at 3.68 Å", "Zn": "3 Ga at 2.57 Å and 6 Ca at 3.17 Å", "Ga": "3 Zn at 2.57 Å and 6 Ca at 3.17 Å"}, "shortest_distances_of_other_pairs_Å": {"Zn–Zn": 3.68, "Ga–Ga": 3.68}, "lowest_mixture_of_other_formulas": [{"formula": "Ca4Zn3Ga5", "space_group": "Pm", "share_of_atoms": 0.667, "formation_energy_eV_per_atom": -0.516, "structure_is_by_analogy": true}, {"formula": "Ca2Zn3Ga", "space_group": "Cm", "share_of_atoms": 0.333, "formation_energy_eV_per_atom": -0.406, "structure_is_from": "the Materials Project"}], "energy_above_that_mixture_meV_per_atom": 12}, "structure": {"cell": {"a": 4.46, "c": 3.681}, "sites": [["Ca", "1a", 0, 0, 0], ["Zn", "1d", "1/3", "2/3", 0.5], ["Ga", "1f", "2/3", "1/3", 0.5]], "relaxed_in": "r²SCAN", "before_relaxation": {"source": "a calculated one from the Alexandria database", "space_group": "P-6m2", "cell": {"a": 4.512, "c": 3.686}, "sites": [["Ca", "1a", 0, 0, 0], ["Zn", "1d", "1/3", "2/3", 0.5], ["Ga", "1f", "2/3", "1/3", 0.5]]}}, "notes_on_the_results": {"notes": ["The crystal lies 23 meV per atom above another structure of this formula, one from our own calculations in space group Imm2. That structure has a formation energy of −0.490 eV per atom and 20.7 Å³ per atom, and is listed with 6 atoms in its primitive cell. On its own mesh of k-points, that structure's gap is zero in r²SCAN.", "No lower state came from starting with parallel or opposed spins."]}, "run_times": {"relaxation_and_ground_state": ["The learned potential PET-MAD, first guess at the structure, which DFT may not use (3 atoms): 9 s on 4 vCPUs (Intel Xeon).", "r²SCAN single point, 9 runs: from 3 s (3 atoms, 640 k-points, light settings) to 23 s (6 atoms, 384 k-points, spin-polarised, light settings) on 4 vCPUs, summing to 93 s.", "r²SCAN relaxation (3 atoms, 810 k-points, 5 steps): 5 s on 4 vCPUs (AMD EPYC).", "r²SCAN relaxation (3 atoms, 4,050 k-points, 5 steps): 14 s on 16 vCPUs (Intel Xeon).", "r²SCAN single point with band energies (3 atoms, 891 k-points, bands at 282 k-points): 14 s on 4 vCPUs (Intel Xeon).", "Together these used 12 vCPU-minutes."]}}